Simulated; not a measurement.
{"formula": "GdZn3As3", "space_group": "P6_3/mmc", "property": "relaxed structure and formation energy", "method": {"name": "r²SCAN", "program": "dft", "known_error": "On compounds other than oxides and halides in our tests, it missed measured formation enthalpies by 0.06 eV per atom and volumes by 1.6% on average. Its competing phases and elements may have used any of our builds. Put on one zero, their energies agreed within 0.13 meV per atom in nine of ten, but about one magnetic run in fifty ended in another state."}, "notes": ["A learned potential took the relaxation's first steps, and DFT finished it. No distortion of lower symmetry was looked for, except any that an order of spins or orbitals brings, so the crystal may be unstable against one.", "The hull is built from a list of measured and predicted phases of these elements, in the same method. Most of those were relaxed by a learned potential and then loosely by DFT, which in a few left the potential's cell as it was.", "A label such as Zn1 counts that element's sites, in the structure's order.", "Its gap is called direct or indirect in the zone of the magnetic cell, which is twice as large as the crystal's primitive cell and folds its bands.", "r²SCAN can choose the wrong magnetic order, or give one to a crystal that really has none."], "caution": "Some of these results are doubtful; see the notes after them.", "structure": {"cell": {"a": 4.124, "c": 20.44}, "sites": [["Gd", "2a", 0, 0, 0], ["Zn", "2c", "1/3", "2/3", 0.25], ["Zn", "4f", "1/3", "2/3", 0.6285], ["As", "2d", "1/3", "2/3", 0.75], ["As", "4f", "1/3", "2/3", 0.0848]], "relaxed_in": "r²SCAN", "before_relaxation": {"source": "a calculated one, made by putting other elements into a structure from the Materials Project or the Crystallography Open Database and relaxing it with the learned potential PET-OMat", "space_group": "P6_3/mmc", "cell": {"a": 4.177, "c": 20.555}, "sites": [["Gd", "2a", 0, 0, 0], ["Zn", "2c", "1/3", "2/3", 0.25], ["Zn", "4f", "1/3", "2/3", 0.6269], ["As", "2d", "1/3", "2/3", 0.75], ["As", "4f", "1/3", "2/3", 0.0837]]}}, "values": {"formation_energy_eV_per_atom": -0.671, "energy_above_hull_meV_per_atom": 0, "cohesive_energy_eV_per_atom": 3.11, "band_gap_eV": 0.41, "gap_is_direct": true, "least_direct_gap_eV": 0.41, "density_g_per_cm3": 6.38, "volume_Å3_per_atom": 21.5, "magnetic_order": "antiferromagnetic", "kind_of_order_is_decided_in_this_method": true, "net_moment_μB_per_formula_unit": 0.0, "dimensions_of_bonding": 3, "is_polar": false, "nearest_neighbours_Å": {"Zn–As": 2.38, "Gd–As": 2.95}, "neighbours": {"Gd": "6 As at 2.95 Å [GdAs₆ octahedron]", "Zn1": "3 As at 2.38 Å [ZnAs₃ trigonal plane]", "Zn2": "4 As (1 at 2.48 and 3 at 2.54 Å) [ZnAs₄ tetrahedron]", "As1": "5 Zn (3 at 2.38 and 2 at 2.48 Å)", "As2": "3 Zn at 2.54 Å and 3 Gd at 2.95 Å"}, "shortest_distances_of_other_pairs_Å": {"Zn–Zn": 3.44, "Gd–Zn": 3.54}, "lowest_mixture_of_other_formulas": [{"formula": "Zn3As2", "space_group": "I4_1/acd", "share_of_atoms": 0.714, "formation_energy_eV_per_atom": -0.221, "structure_is_from": "the Materials Project"}, {"formula": "GdAs", "space_group": "Fm-3m", "share_of_atoms": 0.286, "formation_energy_eV_per_atom": -1.746, "structure_is_from": "the Materials Project"}], "energy_above_that_mixture_meV_per_atom": -14}, "notes_on_the_results": {"notes": ["Through its 6 As, Gd shares edges with 6 Gd and 6 Zn, and corners with 6 Zn. Through its 3 As, Zn1 shares corners with 12 Zn (Zn–As–Zn 90 to 120°). Through its 4 As, Zn2 shares edges with 3 Gd, and corners with 3 Gd and 10 Zn (Zn–As–Zn 90 to 180°).", "The formation energy is relative to ferromagnetic hcp Gd, hcp Zn and black As (not its usual form).", "Another structure of this formula, one built by analogy with a form of NdZn₃As₃, in space group Ama2, lies 1 meV per atom below the crystal, which counts as a tie, and has nearly the same volume.", "In r²SCAN, a gap as narrow as this crystal's is often half the real one, or less."]}, "run_times": {"relaxation_and_ground_state": ["The learned potential PET-OMat, first guess at the structure, which DFT may not use (14 atoms): 12 s on 4 vCPUs (AMD EPYC).", "r²SCAN single point, 12 runs (spin-polarised): from 10 s (14 atoms, 98 k-points, light settings) to 2.0 min (28 atoms, 144 k-points) on 4 vCPUs, summing to 7.2 min.", "r²SCAN single point (56 atoms, 24 k-points, spin-polarised, light settings): 35 s on 16 vCPUs (AMD EPYC).", "r²SCAN single point (56 atoms, 72 k-points, spin-polarised): 7 s on one H100 GPU.", "r²SCAN relaxation (14 atoms, 98 k-points, spin-polarised, 6 steps): 29 s on 4 vCPUs (AMD EPYC 9R45).", "r²SCAN single point with band energies (28 atoms, 144 k-points, bands at 65 k-points, spin-polarised): 5 s on one H100 GPU.", "r²SCAN single point with band energies, 2 runs (28 atoms, 144 k-points, spin-polarised): 47 s (bands at 15 k-points) and 66 s (bands at 18 k-points) on 16 vCPUs (AMD EPYC).", "Together these used 71 vCPU-minutes and 12 s of an H100."]}}